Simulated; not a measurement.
{"formula": "V3O5", "space_group": "P-1", "property": "lattice thermal conductivity", "of": {"temperature_K": 600}, "method": {"name": "the phonons' Boltzmann equation with three-phonon, four-phonon and isotope scattering but none by spins, and wave-like tunnelling between branches, on forces from r²SCAN+U", "program": "The DFT code, phono3py 4.13 and FourPhonon 1.3, with our own scripts for the force constants", "known_error": "Our test against measurement left out runs that failed such a check."}, "notes": ["The forces are those of the ferromagnetic state that was calculated, at 0 K. Heat that the spins carry is left out, and so is their scattering of phonons. That scattering would lower the lattice's part, above all where the spins are disordered. In our test at 300 K, MnF₂, MnO and MnTe, and NiO and Fe₂O₃ with a U, came out at 0.7 to 1.4 times their measured conductivities, but Cr₂O₃ at 3.4 times.", "An element's sites are numbered in the order in which the structure lists them.", "Wavevectors q are in the reciprocal axes of the conventional cell.", "The remaining notes are on the crystal's structure and ground state.", "In our tests on oxides, the gap in r²SCAN with a U missed measured ones by 0.5 eV on average, and was about as often too wide as too narrow.", "r²SCAN+U can choose the wrong magnetic order, or give one to a crystal that really has none.", "With a U, an order of the d orbitals can distort a crystal far more than it really does."], "caution": "Some of these results are doubtful; see the notes after them.", "structure": {"cell": {"a": 5.086, "b": 5.62, "c": 6.948, "alpha": 108.93, "beta": 90.8, "gamma": 116.69}, "sites": [["V", "1a", 0, 0, 0], ["V", "1b", 0, 0, 0.5], ["V", "2i", 0.3618, 0.733, 0.2758], ["V", "2i", 0.3721, 0.738, 0.7769], ["O", "2i", 0.0502, 0.3957, 0.1647], ["O", "2i", 0.1926, 0.9921, 0.2485], ["O", "2i", 0.2673, 0.8333, 0.5516], ["O", "2i", 0.3471, 0.3728, 0.6613], ["O", "2i", 0.4168, 0.1532, 0.939]], "relaxed_in": "r²SCAN+U (U = 1 eV on V)", "starting_structure": "a calculated one from the Materials Project"}, "values": {"conductivity_W_per_m_K": null}, "ground_state": {"method": "r²SCAN+U", "program": "dft", "energy_above_hull_meV_per_atom": 0, "magnetic_order": "ferromagnetic"}, "notes_on_the_results": {"notes": ["The conductivity isn't settled, since the fitted force constants miss the cubic forces by 32.3%, where the limit is 25%. That is a failure of the fit, which in a magnet or a metal can come of the electrons changing their state as the atoms move.", "The solution itself came to 5.94 W/(m K), as a mean over directions. That and the figures below may be far off, and count as no values. The force constants were fitted to the forces in 70 randomly displaced supercells, with Born charges found by perturbation theory with PBEsol+U, on the crystal as relaxed in that, with a U of 2.4 eV on V.", "By direction, the solution came to 5.96 W/(m K) along a, 5.85 along b and 6.32 along c, and its principal values are 5.30, 5.97 and 6.56. The lowest lies 31° from the normal to b and c.", "The heat capacity is 3.71 MJ/(m³ K). In displacements as large as classical thermal motion's, the cubic forces are 23% of the harmonic ones. The strongest bonds set that figure, which says little of a loosely held atom. Over all the modes, most of which carry little heat, the phonons' widths are on average 2.8% of their frequencies. Four-phonon collisions make 6% of the scattering of those that carry the heat.", "Half of the heat is carried by phonons below 98 cm⁻¹, and nine tenths below 262, in a spectrum that reaches 725. Half is carried by free paths of over 18 nm, in modes that hold 0.80% of the heat capacity. Half is carried by phonons that are faster than 4.1 km/s, and half by those that live longer than 3.4 ps. These medians follow whichever modes still carry the heat, so more scattering can raise them.", "By frequency, in steps of 50 cm⁻¹ from zero, the shares of the heat are 14, 36, 23, 9, 6, 4 and 2%, with 5% above 350. By branch, counted from the lowest at each wavevector, the first 6 carry 25, 23, 25, 3, 4 and 1%, and the other 42 together 18%.", "These are the 8 modes with the largest shares of the heat on this mesh of 441 wavevectors, each with its number of equivalent wavevectors, its frequency, speed and lifetime, and their joint share: branch 3 at q = (0, 0, 1/7), ×2, 62 cm⁻¹, 8.3 km/s, 13 ps, 3.1%; branch 3 at q = (0, 1/7, −1/7), ×2, 80 cm⁻¹, 7.5 km/s, 11 ps, 2.7%; branch 3 at q = (1/9, 0, 0), ×2, 70 cm⁻¹, 8.2 km/s, 8.8 ps, 2.4%; branch 3 at q = (1/9, −1/7, 0), ×2, 82 cm⁻¹, 8.3 km/s, 6.7 ps, 2.0%; branch 2 at q = (0, 0, 1/7), ×2, 33 cm⁻¹, 4.4 km/s, 22 ps, 1.4%; branch 2 at q = (1/9, 0, 0), ×2, 37 cm⁻¹, 4.5 km/s, 16 ps, 1.4%; branch 1 at q = (1/9, −1/7, 1/7), ×2, 43 cm⁻¹, 3.9 km/s, 22 ps, 1.3%; branch 1 at q = (1/9, −1/7, 0), ×2, 40 cm⁻¹, 4.2 km/s, 17 ps, 1.3%. The modes nearest Γ also stand for the longer waves that the mesh misses, so their shares, and those of the lowest frequencies, depend on the mesh.", "It would be 5% higher without four-phonon scattering, the same with one isotope of each element, and the same by relaxation times. Tunnelling between modes gives 14% of it, or 0.86 W/(m K), which is left out of the shares of the heat above. Our own correction for the longest sound waves, which phono3py's mesh samples poorly, gives 13% of the conductivity. In grains of 100 nm, whose walls scatter every phonon, it is 4.82 W/(m K), or 81% as much. Of the heat in those grains, tunnelling aside, half is carried below 117 cm⁻¹ and nine tenths below 288, and the lowest three branches carry 67%. With the bulk crystal's tunnelling, the conductivity within such a grain is 4.88 W/(m K) along a, 4.73 along b and 5.08 along c. Tunnelling isn't calculated again for the mean values without four-phonon scattering, with one isotope of each element and in grains, but is held at 0.86 W/(m K).", "By the fitted force constants, the lowest optical mode at Γ is 175 cm⁻¹, with 72% of its kinetic energy on V (39% on V4 and 33% on V3) and 28% on O (11% on O1); and the lowest mode of the waves that double the cell, at q = (0, 1/2, 0), is 92 cm⁻¹, moving the atoms mostly along c, with 74% of its kinetic energy on V (24% on V3 and 20% on V4) and 26% on O.", "A separate calculation of its harmonic spectrum, by frozen waves, found no imaginary mode at its own wavevectors.", "The remaining notes are on the crystal's structure and ground state.", "The crystal's relaxation began in space group C2/c with 16 atoms in the primitive cell, and didn't keep that symmetry.", "The gap depends on the magnetic order: on the k-points of the final runs in r²SCAN+U, an order with opposed spins at +9.7 meV per V has a gap about 0.3 eV wider than the given order's."]}, "run_times": {"this_property": ["Drawing of randomly displaced supercells: 5 s on 4 vCPUs (AMD EPYC).", "r²SCAN+U single point, 51 runs (spin-polarised): from 61 s (96 atoms, 2×2×2 k-mesh) to 16 min (160 atoms, 6 k-points) on 16 vCPUs, summing to 4.0 h.", "r²SCAN+U single point, 20 runs (spin-polarised): from 6 s (96 atoms, 12 k-points) to 17 s (128 atoms, 6 k-points) on one H100 GPU, summing to 3.1 min.", "r²SCAN+U single point, 3 runs (96 atoms, spin-polarised): from 3.0 min (6 k-points) to 17 min (2×2×2 k-mesh) on 4 vCPUs, summing to 23 min.", "PBEsol+U single point, 3 runs (spin-polarised): from 31 s to 51 s (both of those: 32 atoms, 32 k-points) on 4 vCPUs (Intel Xeon 6975P-C), summing to 2.1 min.", "PBEsol+U single point, 2 runs (32 atoms, spin-polarised): 4 s (120 k-points) and 5 s (144 k-points) on one H100 GPU.", "PBEsol+U search for the lowest filling of the orbitals (32 atoms, 12 k-points, spin-polarised, light settings): 2.9 min on 4 vCPUs (AMD EPYC 9R45).", "PBEsol+U relaxation (32 atoms, 60 k-points, spin-polarised, 9 steps): 5.4 min on 4 vCPUs (Intel Xeon Platinum 8488C).", "PBEsol+U single point with band energies (16 atoms, 280 k-points, bands at 437 k-points, spin-polarised): 28 s on 16 vCPUs (AMD EPYC).", "PBEsol+U single point with band energies, 2 runs (16 atoms, 280 k-points, spin-polarised): 4 s (bands at 60 k-points) and 4 s (bands at 61 k-points) on one H100 GPU.", "PBEsol+U DFPT permittivity and Born charges with their ground state (16 atoms, 280 k-points, 384-point k-mesh for the field's response in a reduced basis, spin-polarised): 6.1 min on one H100 GPU.", "phono3py and FourPhonon, phonon Boltzmann transport with three-phonon scattering and randomly sampled four-phonon processes, after a fit of force constants to given forces (16 atoms, 441 three-phonon q-points): 13 min on 16 vCPUs (AMD EPYC).", "Together these used 70 vCPU-hours and 9.5 min of an H100."]}}